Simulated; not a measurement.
{"formula": "HfIr2Cu", "space_group": "P4/mmm", "property": "optical response and colour of a metal", "method": {"name": "r²SCAN", "program": "dft", "known_error": "In our tests on 21 metals, its reflectance near 633 nm missed the measured one by 4 percentage points in the median, but by 19 to 28 in copper, TiN and AuAl₂, and in an earlier test by 38 in VN."}, "notes": ["The spectrum is that of independent particles, without local fields or spin–orbit coupling. The free electrons' damping isn't calculated, but taken as 0.1 eV. The transitions between bands are smeared by 0.1 eV, and their lifetimes, which would smooth peaks and dips, are left out.", "A reflectance is a flat surface's at normal incidence, and the colour is that of its mirror reflection in daylight. They and ε are means over polarisations. The film is free-standing and has that mean ε, and the sunlight is AM1.5G. The sphere is far smaller than the wavelength, and a value for a range is a mean over photon energy.", "r²SCAN puts the filled d bands of Cu too high, so any transitions from them begin too low, in a true metal by some tenths of an eV.", "The lowest plasmon is taken as the first energy at which ε₁ rises through zero with an ε₂ under 2, or under 5 if that zero is sharp. The strongest peak of energy loss can lie far higher. Over 8 eV ε₁ often grazes zero, so the plasmon can be many eV wide, and another zero could have counted. Its energy hasn't been tested against measurement."], "structure": {"cell": {"a": 3.984, "c": 3.743}, "sites": [["Hf", "1a", 0, 0, 0], ["Ir", "2e", 0, 0.5, 0.5], ["Cu", "1c", 0.5, 0.5, 0]], "relaxed_in": "r²SCAN", "starting_structure": "a calculated one from the Alexandria database"}, "values": {"unscreened_plasma_energy_of_free_electrons_eV": 4.54, "least_unscreened_plasma_energy_over_polarisations_eV": 3.34, "polarisation_of_plasmon_and_onset": "across c", "lowest_plasmon_eV": 9.91, "interband_onset_eV": null, "reflectance_percent": {"450 nm": 54, "550 nm": 55, "633 nm": 56, "650 nm": 57}, "permittivity_at_633_nm": {"ε1": 9.8, "ε2": 31}, "interband_ε2": {"0.5 eV": 53, "0.75 eV": 30, "1 eV": 17, "1.25 eV": 20, "1.5 eV": 27, "2 eV": 31, "3 eV": 24, "5 eV": 12}, "colour_CIELAB": {"L*": 79, "a*": 1, "b*": 0, "C*": 1}, "sunlight_absorbed_by_an_opaque_piece_percent": 42, "daylight_through_a_10_nm_film_percent": 15, "width_of_hyperbolic_range_eV": 0.0, "absorption_of_a_small_sphere_in_water_um2_per_um3": {"400 to 700 nm": 9.4, "700 to 1350 nm": 4.0}, "mean_interband_ε2_from_800_to_2500_nm": 26}, "ground_state": {"method": "r²SCAN", "program": "dft", "energy_above_hull_meV_per_atom": 51, "magnetic_order": "none"}, "notes_on_the_results": {"notes": ["The free electrons' plasma energy is 4.54 eV (5.0 across c and 3.3 along c). The plasmon is given for light polarised across c, where the crystal conducts best. That polarisation's ε₁ first rises through zero at 1.15 eV, but with an ε₂ of 21 that is too damped to count as a plasmon. The lowest zero that is sharp, or has little loss, is the plasmon at 9.91 eV.", "Up to 8 eV, the mean ε₂ of the transitions between bands has a local peak of 32 at 1.8 eV. For light polarised across c, the ε₂ of the transitions between bands is already over 1 at 0.3 eV, the lowest energy that is looked at, so no onset is given. A clear window, in which it stays under 1 just above the plasmon, is looked for only where the plasmon lies under 5 eV.", "At 633 nm, by axis, ε is 3.7 + 22i across c and 22 + 50i along c. Depending on the polarisation, it reflects 53% across c and 64% along c, a contrast of 11 points.", "The absorption of a small sphere of it in water has no strong, clear peak between 0.5 and 5 eV, but rises to 43 μm² per μm³ by 5 eV. The sphere's plasmon needs ε₁ near −3.5 and a small ε₂.", "From 2.58 eV to 3.86 eV, ε₁ is negative for one polarisation and positive for another, and that is the widest of several such stretches. But to count as hyperbolic it has to be larger in size than ε₂ in both, and no such range is 0.05 eV wide. Within that stretch it comes nearest at 2.94 eV, where ε is 5.5 + 21i across c and −8.2 + 31i along c."]}, "run_times": {"this_property": ["r²SCAN single point with independent-particle optics (4 atoms, 972 k-points, 74 bands, k·p interpolation between the k-points): 51 s on 4 vCPUs (AMD EPYC)."]}}